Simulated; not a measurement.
{"material": "amorphous SiO₂/largely crystalline HfO₂ with an oxide layer of Gd", "family": "dipole layers between amorphous silica and largely crystalline hafnia", "design": {"dopant": "Gd", "codopant": null, "share": 50}, "added_cations_1e14_per_cm2": {"Gd": 7.26}, "method": "Learned potentials made this structure. NEP89 quenched the two films, and PET-MAD relaxed them, and then, with every mass set to 25 u, melted the middle of the stack at 5000 K, held it at 3200 K for 4.5 ps, cooled it to 1400 K in 9 ps and then to 100 K, and relaxed it. r²SCAN in VASP at 420 eV (PAW, Γ point, dipole correction) then relaxed it for up to 12 steps, towards 0.12 eV/Å. Atoms tagged 0 stayed where the potentials put them, and those tagged 2 moved as one body. A threshold shift is the vacuum step of a blank, which is the same stack with a layer of HfO₂, less this stack's. The learned potential is poor for open 4f shells, so it melted Y in place of Gd, and only the DFT relaxation tells the two apart. There Gd is trivalent, with its 4f electrons held in the core, so their levels are left out of the gap. Our DFT code has no PAW file of Eu, Gd or Yb with 4f in the core, so VASP calculated these cells. The undoped ones are our DFT code's.", "check_against_measurements": "This method missed its check: for six elements, differences between mean shifts were 0.32 V off, where 0.25 was allowed and predicting no change gives 0.44. That supports a large change's direction, and not its size. The other quantities are unchecked. Measured with Gd alone, in other stacks: about −0.35 V from a cap of unknown dose, though +0.11 V without the gate's silicon overlayer (Caraveo-Frescas et al., Applied Physics Letters, 2012).", "limits": "There is no silicon channel, gate metal or fixed charge, and the layer was put at the interface by hand. The potentials have no explicit long-range electrostatics. PET-MAD's energies favour large dipoles more than r²SCAN's do, so it probably exaggerates differences between layers. The slab's free faces can set its gap. The melt's height is fixed by an assumed volume for each oxide, which the added thickness mostly repeats.", "note": "This is one small glass. Its step scatters from glass to glass by 0.6 to 1.2 V, depending on the layer, so only the mean of many is a prediction. A state's shares are of its weight inside VASP's PAW spheres, and another division would give other shares.", "zero_of_the_shifts": "The blank only adds HfO₂ to HfO₂, which should shift nothing, yet its vacuum step lies 0.26 ± 0.05 V from that of the stack with no layer, for an unknown cause. So the zero of these shifts is unsure by about that much, and those from the blank were mostly more negative than the measured ones.", "threshold_shift_of_all_cells_V": {"mean": -0.396, "standard_error": 0.07, "cells": 127, "mean_from_the_stack_with_no_layer": -0.132}, "r2SCAN": {"vacuum_step_hafnia_less_silica_eV": -2.604, "slab_gap_eV": 3.029, "highest_filled_state_shares": {"Si": 0.02, "O": 0.94, "Hf": 0.0, "Gd": 0.04}, "lowest_empty_state_shares": {"Si": 0.0, "O": 0.14, "Hf": 0.86, "Gd": 0.0}, "threshold_shift_V": 1.076, "largest_force_left_eV_per_angstrom": 0.104, "dopants": {"Gd": {"effective_coordination_number": 5.13, "oxygen_bond_angstrom": 2.28, "share_of_its_oxygens_on_Si": 0.57, "share_of_its_oxygens_on_Hf": 0.43}}, "Si_O_Si_bridges": 40, "oxygens_on_one_Si": 16, "O_O_bonds": 0}, "structure_from_the_learned_potentials": {"cell_angstrom": [10.5, 10.5, 29.0], "elements": "Si O O O O O O O O O Si O Si O O Si Si Si O O O O Si O O O O O Si O O Si O O O Si Si O O O O O O O O Si O Si O O Si Si Si O Si Si Si Si O O Si O O Si O O O Si O O Si O O O Hf Hf Hf O O Hf Hf O O O O Hf O O O Hf O O Hf O O O Hf O O Hf Hf Hf O Hf O O O O Hf O Hf O O O Hf Hf O O O O Hf O Hf O Hf O O O O Hf O O O O O O O Hf O O O O Hf Hf Gd O O O O O Gd Gd Gd O O O O Gd O Gd O Gd O Gd", "tags": "10111111100010110000100100100100111111000100100010111111100011001100011121121111111122221112121212122121122122222111212221212212122211211121122211111111111111111111", "positions_angstrom": [[6.869, 3.882, 11.786], [1.604, 3.578, 8.442], [9.13, 1.604, 9.368], [0.319, 3.067, 10.713], [7.087, 5.51, 11.839], [7.95, 9.855, 9.829], [6.898, 0.167, 12.333], [4.269, 6.085, 10.62], [5.319, 9.754, 10.524], [5.848, 6.997, 8.805], [1.526, 3.075, 6.909], [8.261, 9.441, 5.178], [9.456, 2.252, 10.803], [1.726, 1.472, 6.844], [9.29, 6.906, 12.093], [9.642, 5.8, 15.181], [8.939, 3.014, 5.824], [4.393, 4.19, 6.851], [9.164, 0.213, 7.301], [5.529, 4.785, 5.793], [4.326, 1.583, 9.683], [5.599, 0.946, 6.007], [9.341, 0.075, 5.684], [0.973, 10.125, 13.249], [7.541, 5.536, 7.363], [2.897, 3.779, 6.246], [4.132, 1.609, 12.286], [0.413, 10.182, 5.422], [8.28, 0.438, 8.622], [0.362, 6.688, 14.545], [4.138, 5.215, 8.084], [7.196, 8.347, 5.81], [1.218, 5.458, 10.144], [7.012, 8.11, 11.55], [2.814, 9.999, 9.953], [10.359, 0.827, 13.344], [2.024, 8.785, 9.072], [6.525, 3.506, 13.342], [1.435, 9.415, 7.662], [3.192, 10.084, 5.774], [8.231, 4.339, 5.121], [8.207, 3.19, 11.241], [5.116, 2.912, 7.547], [6.744, 0.899, 8.337], [8.252, 6.683, 9.65], [7.1, 5.345, 5.803], [7.702, 2.66, 6.848], [7.386, 6.855, 8.306], [2.458, 5.695, 12.663], [7.171, 6.848, 5.123], [1.515, 3.924, 10.016], [4.315, 6.51, 9.053], [3.72, 6.558, 12.067], [5.566, 3.463, 10.936], [4.31, 0.003, 9.522], [7.958, 6.823, 11.261], [6.875, 9.662, 11.078], [1.708, 10.411, 6.405], [7.702, 8.119, 7.34], [9.097, 1.572, 5.033], [4.204, 2.564, 10.959], [9.711, 4.249, 14.658], [4.488, 10.1, 8.003], [6.295, 1.896, 7.145], [0.828, 8.337, 9.98], [6.791, 0.336, 18.186], [5.653, 8.899, 5.828], [4.717, 10.113, 6.394], [10.487, 3.394, 6.335], [2.886, 3.445, 10.759], [0.453, 3.26, 15.08], [3.198, 7.656, 8.738], [4.831, 5.962, 23.967], [1.78, 4.088, 15.35], [5.184, 5.883, 17.873], [6.27, 9.465, 22.44], [0.372, 2.529, 18.424], [6.71, 4.493, 18.058], [9.014, 9.238, 19.657], [7.886, 0.515, 19.841], [2.441, 7.706, 19.877], [3.747, 6.221, 19.4], [2.532, 8.21, 14.794], [6.496, 5.951, 20.367], [2.39, 5.964, 23.916], [1.02, 2.464, 22.435], [10.082, 9.464, 23.967], [5.155, 0.715, 22.149], [4.865, 5.706, 15.951], [5.288, 9.385, 18.515], [1.273, 9.498, 20.298], [10.404, 7.714, 22.152], [3.293, 9.518, 16.048], [5.156, 7.713, 22.154], [0.614, 2.145, 13.907], [10.406, 4.215, 22.151], [0.176, 9.628, 18.321], [2.39, 2.465, 23.908], [8.186, 6.416, 14.939], [8.936, 4.213, 23.544], [6.273, 2.464, 22.445], [7.703, 4.37, 19.771], [10.082, 5.964, 23.967], [7.692, 7.687, 19.877], [1.378, 2.509, 20.3], [5.156, 4.213, 22.153], [2.431, 0.712, 21.953], [3.8, 9.352, 19.882], [1.021, 5.965, 22.441], [2.39, 9.468, 23.914], [3.683, 4.212, 23.541], [7.641, 2.467, 23.923], [7.684, 4.21, 21.96], [6.491, 9.465, 20.332], [2.926, 4.163, 19.737], [0.102, 5.746, 18.603], [7.683, 0.719, 21.96], [9.517, 3.861, 19.072], [7.682, 7.714, 21.959], [4.831, 9.463, 23.964], [3.684, 0.712, 23.539], [9.381, 1.084, 18.596], [6.27, 5.963, 22.443], [6.949, 2.436, 20.052], [3.685, 7.712, 23.542], [7.64, 9.467, 23.914], [0.977, 7.671, 18.434], [2.433, 4.216, 21.955], [6.454, 7.646, 18.305], [8.935, 7.713, 23.543], [10.084, 2.463, 23.964], [10.404, 0.713, 22.149], [9.957, 5.809, 16.79], [1.455, 0.805, 18.419], [4.831, 2.461, 23.967], [3.944, 2.312, 19.856], [6.548, 1.808, 15.901], [2.779, 0.706, 19.879], [7.641, 5.965, 23.916], [4.179, 4.109, 18.137], [1.351, 5.933, 20.345], [2.433, 7.714, 21.958], [1.02, 9.464, 22.439], [8.936, 0.714, 23.544], [3.07, 10.02, 12.588], [10.362, 2.423, 16.42], [8.97, 6.202, 19.663], [3.042, 8.025, 11.895], [9.32, 0.243, 14.454], [4.165, 0.395, 17.68], [2.729, 5.972, 14.789], [5.475, 2.324, 17.878], [0.836, 6.913, 11.554], [9.667, 1.102, 11.926], [4.182, 10.469, 14.508], [4.167, 8.2, 17.294], [1.405, 9.727, 16.586], [8.5, 0.908, 16.386], [1.509, 4.245, 18.299], [0.186, 8.842, 15.025], [4.739, 6.47, 13.315], [6.376, 5.542, 14.301], [9.364, 9.405, 16.836], [5.846, 1.344, 13.781]]}, "structure_after_r2SCAN": {"cell_angstrom": [10.5, 10.5, 29.0], "elements": "Si O O O O O O O O O Si O Si O O Si Si Si O O O O Si O O O O O Si O O Si O O O Si Si O O O O O O O O Si O Si O O Si Si Si O Si Si Si Si O O Si O O Si O O O Si O O Si O O O Hf Hf Hf O O Hf Hf O O O O Hf O O O Hf O O Hf O O O Hf O O Hf Hf Hf O Hf O O O O Hf O Hf O O O Hf Hf O O O O Hf O Hf O Hf O O O O Hf O O O O O O O Hf O O O O Hf Hf Gd O O O O O Gd Gd Gd O O O O Gd O Gd O Gd O Gd", "tags": "10111111100010110000100100100100111111000100100010111111100011001100011121121111111122221112121212122121122122222111212221212212122211211121122211111111111111111111", "positions_angstrom": [[6.893, 3.929, 11.724], [1.604, 3.578, 8.442], [9.13, 1.598, 9.374], [0.303, 3.151, 10.685], [7.11, 5.546, 11.729], [7.956, 9.837, 9.81], [6.985, 0.175, 12.31], [4.333, 6.052, 10.594], [5.322, 9.775, 10.56], [5.848, 6.997, 8.805], [1.526, 3.075, 6.909], [8.261, 9.441, 5.178], [9.481, 2.281, 10.778], [1.726, 1.472, 6.844], [9.3, 6.874, 12.111], [9.957, 5.889, 15.194], [8.939, 3.014, 5.824], [4.393, 4.19, 6.851], [9.164, 0.213, 7.301], [5.529, 4.785, 5.793], [4.34, 1.581, 9.702], [5.599, 0.946, 6.007], [9.341, 0.075, 5.684], [1.173, 10.186, 13.168], [7.541, 5.536, 7.363], [2.897, 3.779, 6.246], [4.229, 1.663, 12.317], [0.413, 10.182, 5.422], [8.28, 0.438, 8.622], [0.637, 6.754, 14.453], [4.138, 5.215, 8.084], [7.196, 8.347, 5.81], [1.314, 5.502, 10.145], [7.046, 8.121, 11.546], [2.827, 9.994, 9.955], [10.544, 0.875, 13.277], [2.02, 8.788, 9.073], [6.622, 3.629, 13.316], [1.435, 9.415, 7.662], [3.192, 10.084, 5.774], [8.231, 4.339, 5.121], [8.218, 3.196, 11.22], [5.116, 2.912, 7.547], [6.744, 0.899, 8.337], [8.301, 6.714, 9.62], [7.1, 5.345, 5.803], [7.702, 2.66, 6.848], [7.386, 6.855, 8.306], [2.63, 5.667, 12.682], [7.171, 6.848, 5.123], [1.543, 3.953, 10.004], [4.318, 6.509, 9.035], [3.843, 6.553, 12.036], [5.579, 3.491, 10.917], [4.314, 0.003, 9.518], [8.007, 6.853, 11.215], [6.902, 9.668, 11.062], [1.708, 10.411, 6.405], [7.702, 8.119, 7.34], [9.097, 1.572, 5.033], [4.224, 2.58, 10.963], [9.981, 4.324, 14.708], [4.488, 10.1, 8.003], [6.295, 1.896, 7.145], [0.843, 8.348, 10.018], [7.222, 0.367, 18.16], [5.653, 8.899, 5.828], [4.717, 10.113, 6.394], [10.487, 3.394, 6.335], [2.887, 3.428, 10.769], [0.733, 3.302, 15.034], [3.198, 7.656, 8.747], [5.41, 5.998, 23.905], [2.097, 4.077, 15.267], [5.642, 5.938, 17.819], [6.849, 9.501, 22.379], [0.827, 2.576, 18.379], [7.159, 4.543, 18.045], [9.477, 9.282, 19.634], [8.346, 0.548, 19.794], [2.938, 7.75, 19.824], [4.238, 6.291, 19.351], [2.858, 8.32, 14.753], [7.018, 5.996, 20.337], [2.968, 6.0, 23.854], [1.598, 2.5, 22.373], [10.661, 9.5, 23.905], [5.734, 0.751, 22.087], [5.261, 5.797, 15.922], [5.74, 9.411, 18.494], [1.792, 9.547, 20.247], [10.983, 7.75, 22.091], [3.656, 9.545, 16.049], [5.735, 7.749, 22.092], [0.776, 2.213, 13.83], [10.984, 4.251, 22.089], [0.615, 9.681, 18.314], [2.968, 2.5, 23.847], [8.5, 6.53, 15.044], [9.514, 4.248, 23.482], [6.852, 2.5, 22.384], [8.193, 4.418, 19.722], [10.661, 5.999, 23.905], [8.172, 7.725, 19.822], [1.868, 2.57, 20.245], [5.734, 4.248, 22.091], [3.01, 0.747, 21.892], [4.296, 9.357, 19.883], [1.6, 6.001, 22.379], [2.968, 9.503, 23.852], [4.262, 4.247, 23.48], [8.219, 2.502, 23.861], [8.262, 4.245, 21.898], [6.98, 9.489, 20.287], [3.373, 4.218, 19.681], [0.58, 5.793, 18.567], [8.262, 0.755, 21.898], [9.994, 3.916, 19.036], [8.261, 7.749, 21.897], [5.409, 9.499, 23.903], [4.262, 0.748, 23.477], [9.841, 1.143, 18.611], [6.848, 5.998, 22.381], [7.436, 2.477, 20.04], [4.263, 7.748, 23.481], [8.219, 9.503, 23.852], [1.44, 7.714, 18.424], [3.012, 4.251, 21.893], [6.893, 7.679, 18.286], [9.514, 7.749, 23.481], [10.662, 2.498, 23.902], [10.983, 0.749, 22.087], [10.419, 5.913, 16.772], [1.883, 0.859, 18.394], [5.41, 2.497, 23.906], [4.395, 2.384, 19.812], [6.854, 1.851, 15.894], [3.285, 0.736, 19.771], [8.219, 6.001, 23.854], [4.602, 4.2, 18.082], [1.866, 5.956, 20.292], [3.012, 7.749, 21.897], [1.599, 9.5, 22.377], [9.515, 0.749, 23.482], [3.315, 9.992, 12.607], [10.732, 2.465, 16.405], [9.442, 6.249, 19.59], [3.135, 8.002, 11.859], [9.562, 0.278, 14.437], [4.525, 0.432, 17.811], [3.033, 6.009, 14.774], [5.891, 2.402, 17.871], [0.906, 6.921, 11.616], [9.754, 1.154, 11.917], [4.464, 10.545, 14.552], [4.602, 8.258, 17.264], [1.793, 9.763, 16.6], [8.842, 0.984, 16.383], [1.96, 4.286, 18.239], [0.497, 8.914, 15.017], [4.89, 6.538, 13.28], [6.688, 5.721, 14.19], [9.768, 9.472, 16.871], [6.042, 1.451, 13.772]]}, "run_times": ["melt and quench of 2 cells with the learned potential PET-MAD, 64 runs (164 atoms): 2,354 to 4,982 s each on 4 vCPUs (AMD EPYC, Intel Xeon).", "r²SCAN relaxation in VASP, 128 runs (164 atoms): 1,077 to 14,718 s each on 16 vCPUs (AMD EPYC, Intel Xeon).", "HSE06 single point in VASP, 4 runs (164 atoms): 1,086 to 1,858 s each on 16 vCPUs (AMD EPYC)."]}